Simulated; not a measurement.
{"title": "Co-reactant's ligand exchange, on hydroxylated α-Al₂O₃(0001), with 15.3 bridging OH per nm²: first WF₆ binds at O–H and loses F as HF; and in this step H₂O replaces the grafted group's F with OH, releasing HF", "sort": "co-reactant's ligand exchange", "process": "Steps of this sort occur in a co-reactant's half-cycle of atomic layer deposition. These molecules and this surface are one of many combinations that were calculated for comparison, and need not be a working process.", "equation": "O–WF₅* + H₂O → O–WF₄(OH)* + HF", "notation": "A star marks what is bound to the surface. The atoms before a grafted atom count the surface's hydrogens that its ligands have taken, and it may be bonded to more.", "surface": "hydroxylated α-Al₂O₃(0001), with 15.3 bridging OH per nm², carrying the product of O–H* + WF₆ → O–WF₅* + HF. Its W atom is bonded to one O of the face's own", "molecules": ["WF₆, tungsten hexafluoride", "H₂O, water", "HF, hydrogen fluoride"], "series": [{"series": "on several surfaces: first WF₆ binds at X–H and loses F as HF; and in this step H₂O replaces the grafted group's F with OH, releasing HF", "what_changes": "the surface", "here": "hydroxylated α-Al₂O₃(0001), with 15.3 bridging OH per nm²"}, {"series": "on hydroxylated α-Al₂O₃(0001), with 15.3 bridging OH per nm²: first MF₆ binds at O–H and loses F as HF; and in this step H₂O replaces the grafted group's F with OH, releasing HF", "what_changes": "the central atom M", "here": "W"}], "method": {"slab": "The slab was cut from the bulk crystal, with 4 Al–O₃–Al layers, of which the lowest is held. Each outer Al was replaced by three H. Its back is bare and relaxed. The cell has r²SCAN+rVV10's own lattice constants. For this record DFT relaxed all but the 35 held atoms of the slab's 159 (Al₄₉WH₂₀O₈₄F₅), in a periodic cell of 12.58 by 12.58 Å at 120° (1.37 nm²) that is 22.5 Å high. Any DFT that went into making the slab beforehand, as for its lattice constants, was done in our DFT code, another plane-wave PAW code.", "dft": "Plane-wave PAW DFT in VASP 6.6.1, with a cutoff of 500 eV, the Γ point alone, Gaussian smearing of 0.01 eV and a dipole correction. Each gas is one molecule in a box, at the same cutoff. The PAW datasets are VASP's Al, F_GW_new, H_GW, O_GW_new and W_sv_GW, whose projectors are applied in real space on slabs. Structures were converged on r²SCAN+rVV10's own forces, to 0.03 eV/Å unless a doubt says otherwise, by our optimiser, in which a learned potential only chooses the next point. Each energy is then a single point from a fresh start, with its total moment held at a whole number. Where a closed shell on a slab had orbitals that polarise easily, or a narrow gap, a start with opposed moments was tried too, and a triplet if that won, if the gap was narrow or, in r²SCAN+rVV10, if one atom had filled and empty levels close together. A molecule with a small gap was tried at other total moments. Other methods began from r²SCAN+rVV10's moments, and on a slab kept an open shell's total. The lowest state is given, and that search can miss a lower one. The values in HSE06-D3(BJ), rev-vdW-DF2 and RPBE are such single points on r²SCAN+rVV10's structures, and not those methods' own minima or saddles. RPBE has no dispersion term, so can put a state that dispersion binds, as it does a large adsorbed molecule, far too high. Short launches in RPBE start each run, seed its spins, and print the charges of r²SCAN+rVV10's orbitals, which they then hold still. Their energies and forces, of which VASP can warn, aren't used.", "search": "Paths were searched with the potential PET-MAD (PET-MAD-S 1.6, learned from r²SCAN without spin), with D3(BJ) added. From 10 choices of reacting atoms it relaxed 224 poses with the bonds half made, tried to climb from 32 of them to saddles, and drove the bonds from 20 other starts, and found 37 paths, repeats included. The choices were of these sorts: at the grafted W, with the molecule's hydrogen going straight to the F; at the grafted W, with the molecule's proton passed on by an OH bonded to two Al. A second learned potential made 176 further searches for saddles and relaxed 200 poses of the adsorbed gas. 9 of the lowest paths were then tried in DFT. The record gives one that runs downhill from the gas if there is one, and otherwise the lowest, preferring those without side reactions. Each saddle has a negative curvature in DFT, and was followed down on both sides. A lower path, or another reaction altogether, may exist. Any barrier between the gas and the path's start wasn't searched for in DFT.", "zero_point_terms": "They are harmonic, from the vibrations of 10 atoms at and around the reacting bonds, with all the others held. Each is for r²SCAN+rVV10's own states, and needn't suit a method whose value is between others. DFT's are from central differences of 0.03 Å, which soften the turning of an X–H, so that a free H₂'s or HF's reads up to about 200i cm⁻¹. "}, "known_errors": ["This sort of step missed our check against measurements. Against 4 measured apparent activation energies, of silanes with silica's OH and of water with Al–CH₃, with zero-point terms added, r²SCAN+rVV10 was off by 0.27 eV on average (31% of their mean size), and too low in 2. On the same structures the error was 0.26 eV (30%) in HSE06-D3(BJ), 0.28 eV (33%) in rev-vdW-DF2, 0.48 eV (56%) in RPBE. Of 5 differences over 0.3 eV between those cases, r²SCAN+rVV10 had the right sign in 3, and was off by 0.45 eV (55%) on average. One reference was measured in supercritical CO₂, and one is our slope through two measured rates. No barrier of a metal precursor, or on a nitride, was checked. As a rough test of energies, one molecule's ligand exchanges in r²SCAN+rVV10 released this share of a whole cycle's measured heat, which includes the film's condensation: 72% for Al₂O₃. These checks, and any counts of repeated searches, are from calculations in our DFT code, another code. On our DFT code's structures for 81 cases, VASP's barriers and energies differed from that code's by a mean 0.016 eV in r²SCAN+rVV10 (1.4% of their mean size), by 0.009 eV or less in HSE06-D3(BJ) and RPBE (under 1%), and by 0.031 eV in rev-vdW-DF2 (3%). In the 38 quickest of 64 cases that were repeated whole, r²SCAN+rVV10's values differed by a median 0.013 eV (1%). But three of those searches ended with another path or site, and had values up to fourfold, or 1.5 eV, apart.", "In 97 random steps of this kind, searched with one potential, a second search with twice the tries found a path more than 0.1 eV lower, or one with no barrier, in 16, where barriers averaged 0.9 eV. Three slower ones hadn't ended, and neither search can find a mechanism that wasn't among its routes.", "In our DFT code, a finer k-mesh moved barriers and reaction energies by under 0.01 eV on average (under 1%), and by 0.17 eV at most.", "Energies are electronic ones, extrapolated to no smearing, with no zero-point, thermal or entropy terms and no spin–orbit coupling. They hold for this slab and coverage, and the slab's size wasn't varied for this case."], "doubts": ["Some of these results are doubtful; see the notes after them."], "reacting_bonds": {"site_and_mechanism": "at the grafted W, with the molecule's hydrogen going straight to the F", "bonds_to_form": ["H161–F157", "W154–O160"], "bonds_to_break": ["O160–H161"], "bonds_free_to_break_or_stay": ["W154–F157"]}, "outcome": "One saddle was found on the path.", "values": [{"quantity": "barrier", "definition": "The energy of the saddle less that of the adsorbed complex. The path itself starts 0.19 eV above the latter, and no barrier between those two was calculated.", "eV": {"r²SCAN+rVV10": 0.94, "HSE06-D3(BJ)": 1.09, "rev-vdW-DF2": 0.93, "RPBE": 1.14}, "agreement": "The slab's 3 methods with dispersion span 0.16 eV, or 17% of r²SCAN+rVV10's value.", "zero_point_term_to_add_eV": {"r²SCAN+rVV10": -0.05}}, {"quantity": "saddle's energy from the gas", "definition": "The energy of the saddle less that of the reactants apart. It's negative where the saddle lies below the gas's level.", "eV": {"r²SCAN+rVV10": 0.21, "HSE06-D3(BJ)": 0.42, "rev-vdW-DF2": 0.26, "RPBE": 0.86}, "agreement": "The slab's 3 methods with dispersion agree on the sign, and span 0.21 eV, or 100% of r²SCAN+rVV10's value. RPBE, without dispersion, has the same sign as r²SCAN+rVV10.", "zero_point_term_to_add_eV": {"r²SCAN+rVV10": 0.04}}, {"quantity": "reverse barrier, with further reactions", "definition": "The energy of the saddle less that of the path's end. It isn't that of the equation as written, since other bonds have changed too (in the path's end, O128–H162 formed, and O160–H162 parted).", "eV": {"r²SCAN+rVV10": 0.99, "HSE06-D3(BJ)": 1.19, "rev-vdW-DF2": 1.02, "RPBE": 0.99}, "agreement": "The slab's 3 methods with dispersion span 0.20 eV, or 20% of r²SCAN+rVV10's value.", "zero_point_term_to_add_eV": {"r²SCAN+rVV10": -0.02}}, {"quantity": "adsorption energy", "definition": "The energy of the adsorbed complex less that of the reactants apart. It's negative where the gas binds, before it reacts. Only places near the reacting sites were searched.", "eV": {"r²SCAN+rVV10": -0.72, "HSE06-D3(BJ)": -0.66, "rev-vdW-DF2": -0.67, "RPBE": -0.28}, "agreement": "The slab's 3 methods with dispersion agree on the sign, and span 0.06 eV, or 8% of r²SCAN+rVV10's value. RPBE, without dispersion, has the same sign as r²SCAN+rVV10.", "zero_point_term_to_add_eV": {"r²SCAN+rVV10": 0.09}}, {"quantity": "reaction energy, with further reactions", "definition": "The energy of the products apart less that of the reactants apart. It's negative where the step releases energy. The surface after was relaxed from this path's end, and may not be in its lowest form. It isn't that of the equation as written, since other bonds have changed too (in the surface after the step, O128–H162 formed, and O160–H162 parted).", "eV": {"r²SCAN+rVV10": -0.03, "HSE06-D3(BJ)": -0.07, "rev-vdW-DF2": -0.06, "RPBE": 0.3}, "agreement": "The slab's 3 methods with dispersion agree on the sign, and span 0.04 eV.", "zero_point_term_to_add_eV": {"r²SCAN+rVV10": -0.05}}, {"quantity": "reaction energy to the lowest product found", "definition": "The same equation's energy, to the lowest product of a separate search over sites and conformers, which a learned potential proposed and DFT relaxed. No path to that product was calculated. This case's series take this value. Its route or site, before it relaxed: at the grafted W, with the molecule's proton passed on by an OH bonded to two Al. In it O124 is bonded to H161, Al110 and Al103; W154 is bonded to O114, O160, F155, F156, F159 and F158; O160 is bonded to H162 and W154; H161 is bonded to O124.", "eV": {"r²SCAN+rVV10": -0.04, "HSE06-D3(BJ)": -0.07, "rev-vdW-DF2": -0.08, "RPBE": 0.2}, "agreement": "The slab's 3 methods with dispersion agree on the sign, and span 0.04 eV. RPBE, without dispersion, has the opposite sign to r²SCAN+rVV10."}, {"quantity": "reaction energy before anything leaves, with further reactions", "definition": "The energy of the path's end less that of the reactants apart. It isn't that of the equation as written, since other bonds have changed too (in the path's end, O128–H162 formed, and O160–H162 parted).", "eV": {"r²SCAN+rVV10": -0.78, "HSE06-D3(BJ)": -0.76, "rev-vdW-DF2": -0.76, "RPBE": -0.13}, "agreement": "The slab's 3 methods with dispersion agree on the sign, and span 0.02 eV, or 3% of r²SCAN+rVV10's value. RPBE, without dispersion, has the same sign as r²SCAN+rVV10.", "zero_point_term_to_add_eV": {"r²SCAN+rVV10": 0.06}}, {"quantity": "desorption energy of what leaves, with further reactions", "definition": "The energy of the products apart less that of the path's end. It includes the surface's relaxation afterwards, and no barrier to it was searched for. It isn't that of the equation as written, since other bonds have changed too (in the surface after the step, O128–H162 formed, and O160–H162 parted; in the path's end, O128–H162 formed, and O160–H162 parted).", "eV": {"r²SCAN+rVV10": 0.75, "HSE06-D3(BJ)": 0.69, "rev-vdW-DF2": 0.7, "RPBE": 0.43}, "agreement": "The slab's 3 methods with dispersion agree on the sign, and span 0.06 eV, or 8% of r²SCAN+rVV10's value. RPBE, without dispersion, has the same sign as r²SCAN+rVV10.", "zero_point_term_to_add_eV": {"r²SCAN+rVV10": -0.11}}], "rate_constants": {"about": "log₁₀ of rates in s⁻¹ over one saddle at one site, by harmonic transition-state theory. Each takes its method's energies, and r²SCAN+rVV10's quantum vibrations of the atoms that the zero-point terms cover, with those under 50 cm⁻¹ raised to that. The spread is that of the methods with dispersion. It isn't the whole error, since tunnelling, other paths, anharmonic motion and the other atoms' entropy are left out. None is given where a barrier is too low for the theory, or from a molecule that the method binds by under 3kT. They haven't been checked against measurements, and aren't rates of growth or etching.", "tables": [{"of": "From the gas over the saddle. It's for a free site and an ideal gas at 1 Torr, and holds while adsorbed molecules mostly desorb again. None is given where they would mostly fill the site.", "rates": [{"celsius": 100, "log10_per_second": {"r²SCAN+rVV10": -1.9, "HSE06-D3(BJ)": -4.7, "rev-vdW-DF2": -2.5, "RPBE": -10.6}, "spread_in_decades": 2.8}, {"celsius": 200, "log10_per_second": {"r²SCAN+rVV10": -1.3, "HSE06-D3(BJ)": -3.6, "rev-vdW-DF2": -1.8, "RPBE": -8.2}, "spread_in_decades": 2.3}, {"celsius": 300, "log10_per_second": {"r²SCAN+rVV10": -1.0, "HSE06-D3(BJ)": -2.8, "rev-vdW-DF2": -1.4, "RPBE": -6.6}, "spread_in_decades": 1.8}, {"celsius": 400, "log10_per_second": {"r²SCAN+rVV10": -0.7, "HSE06-D3(BJ)": -2.3, "rev-vdW-DF2": -1.0, "RPBE": -5.5}, "spread_in_decades": 1.6}]}, {"of": "From the adsorbed complex over the saddle. The molecule can desorb instead, so this doesn't rank gases by how readily they react.", "rates": [{"celsius": 100, "log10_per_second": {"r²SCAN+rVV10": -0.6, "HSE06-D3(BJ)": -2.7, "rev-vdW-DF2": -0.5, "RPBE": -3.3}, "spread_in_decades": 2.2}, {"celsius": 200, "log10_per_second": {"r²SCAN+rVV10": 1.8, "HSE06-D3(BJ)": 0.2, "rev-vdW-DF2": 1.9, "RPBE": -0.3}, "spread_in_decades": 1.7}, {"celsius": 300, "log10_per_second": {"r²SCAN+rVV10": 3.3, "HSE06-D3(BJ)": 2.0, "rev-vdW-DF2": 3.4, "RPBE": 1.6}, "spread_in_decades": 1.4}, {"celsius": 400, "log10_per_second": {"r²SCAN+rVV10": 4.4, "HSE06-D3(BJ)": 3.3, "rev-vdW-DF2": 4.5, "RPBE": 2.9}, "spread_in_decades": 1.2}]}]}, "notes": ["HSE06-D3(BJ)'s exact exchange is on VASP's coarser grid (PRECFOCK = Fast). "], "states": {"about": "All of these are r²SCAN+rVV10's, unless a key names another method. An atom's number is its place in the cell, and a bonded neighbour is any atom within about 1.3 times the sum of the covalent radii, which at a saddle can be a mere contact. Energies count from the surface before the step, with any arriving gas far away. An imaginary wavenumber is from DFT's curvature along a direction that the optimiser's model gave, so its size is roughly a lower limit. Stiff vibrations are the harmonic ones above 1300 cm⁻¹, of the atoms around the reacting bonds alone. A slab's gap and edges are those of the whole thin slab at its k-points, surface states and underside included, so they aren't the material's own. Where a molecule has no bound empty level, its LUMO is a state of its box. The dipole is the whole cell's, and is positive where its positive end is on top. Bader's charges are from VASP's smooth valence density, in basins that critic2 found, and in tests lay up to 0.23 e from those of our DFT code (about 6% of Si's, and 10% of H's). ", "in_order": [{"state": "the surface before the step", "is": "a minimum", "lengths_Å": {"W154–F157": 1.88}, "bonded_neighbours_Å": {"W154": "O114 1.78, F158 1.86, F159 1.87, F156 1.88, F157 1.88, F155 1.89", "F157": "W154 1.88"}, "bader_charges_e": {"W154": 3.33, "F157": -0.64}, "gap_eV": {"r²SCAN+rVV10": 2.53, "HSE06-D3(BJ)": 3.65}, "band_edges_from_the_vacuum_eV": {"r²SCAN+rVV10": {"highest_filled": -6.95, "lowest_empty": -4.42}, "HSE06-D3(BJ)": {"highest_filled": -7.75, "lowest_empty": -4.09}}, "dipole_e_Å": -0.21}, {"state": "the arriving gas", "is": "a molecule of H₂O", "lengths_Å": {"O160–H161": 0.96}, "stiff_vibrations_per_cm": [1629, 3778, 3882], "bonded_neighbours_Å": {"O160": "H161 0.96, H162 0.96", "H161": "O160 0.96"}, "bader_charges_e": {"O160": -1.25, "H161": 0.62}, "homo_lumo_gap_eV": {"r²SCAN+rVV10": 7.19, "HSE06-D3(BJ)": 7.95}}, {"state": "the adsorbed complex", "is": "a minimum off the path, the lowest that was found with the gas whole, which may lie at another site", "energy_eV": -0.72, "lengths_Å": {"O160–H161": 0.99, "H161–O133": 1.75, "O160–H139": 1.93}, "stiff_vibrations_per_cm": [1600, 3365, 3838], "bonded_neighbours_Å": {"O133": "H148 0.98, Al107 1.82, Al105 1.94", "H139": "O119 0.97", "O160": "H162 0.96, H161 0.99", "H161": "O160 0.99"}, "bader_charges_e": {"O133": -1.5, "H139": 0.67, "O160": -1.31, "H161": 0.67, "sum over the atoms from the gas": 0.0}, "gap_eV": {"r²SCAN+rVV10": 2.38, "HSE06-D3(BJ)": 3.52}, "dipole_e_Å": -0.13}, {"state": "the path's start", "is": "a minimum", "energy_eV": -0.54, "lengths_Å": {"H161–F157": 1.99, "W154–O160": 2.22, "O160–H161": 0.97, "W154–F157": 1.95}}, {"state": "the saddle", "is": "a saddle", "energy_eV": 0.21, "lengths_Å": {"H161–F157": 1.11, "W154–O160": 2.02, "O160–H161": 1.23, "W154–F157": 2.61}, "angles_deg": {"O160–H161–F157": 151, "W154–F157–H161": 63, "H161–O160–W154": 88, "F157–W154–O160": 57}, "imaginary_wavenumber_per_cm": 311, "stiff_vibrations_per_cm": [1398, 1620, 3046], "bonded_neighbours_Å": {"W154": "O114 1.79, O160 2.02, F159 1.86, F155 1.87, F158 1.88, F156 1.90", "F157": "H161 1.11", "O160": "H162 1.00, H161 1.23, W154 2.02", "H161": "F157 1.11, O160 1.23"}, "bader_charges_e": {"W154": 3.26, "F157": -0.77, "O160": -1.25, "H161": 0.7}, "gap_eV": {"r²SCAN+rVV10": 3.18, "HSE06-D3(BJ)": 4.28}, "dipole_e_Å": -0.38}, {"state": "the path's end", "is": "a minimum", "energy_eV": -0.78, "lengths_Å": {"H161–F157": 0.97, "W154–O160": 1.79, "O160–H161": 1.55, "W154–F157": 4.19}, "stiff_vibrations_per_cm": [1308, 2343, 3052], "bonded_neighbours_Å": {"W154": "O160 1.79, O114 1.85, F155 1.88, F159 1.89, F156 1.90, F158 1.95", "F157": "H161 0.97", "O160": "W154 1.79", "H161": "F157 0.97"}, "bader_charges_e": {"W154": 3.27, "F157": -0.81, "O160": -1.07, "H161": 0.77}, "gap_eV": {"r²SCAN+rVV10": 3.41, "HSE06-D3(BJ)": 4.54}, "dipole_e_Å": -0.55, "other_bonds_since_the_reactants": "O128–H162 formed, and O160–H162 parted"}, {"state": "the surface after the step", "is": "a minimum", "lengths_Å": {"W154–O160": 1.77}, "stiff_vibrations_per_cm": [1311, 1692], "bonded_neighbours_Å": {"W154": "O160 1.77, O114 1.87, F155 1.88, F159 1.89, F156 1.89, F158 1.97", "O160": "W154 1.77"}, "bader_charges_e": {"W154": 3.26, "O160": -1.01}, "gap_eV": {"r²SCAN+rVV10": 3.5, "HSE06-D3(BJ)": 4.63}, "band_edges_from_the_vacuum_eV": {"r²SCAN+rVV10": {"highest_filled": -7.24, "lowest_empty": -3.74}, "HSE06-D3(BJ)": {"highest_filled": -8.05, "lowest_empty": -3.42}}, "dipole_e_Å": -0.43, "other_bonds_since_the_reactants": "O128–H162 formed, and O160–H162 parted"}, {"state": "the leaving gas", "is": "a molecule of HF", "lengths_Å": {"H161–F157": 0.92}, "stiff_vibrations_per_cm": [4049], "bonded_neighbours_Å": {"F157": "H161 0.92", "H161": "F157 0.92"}, "bader_charges_e": {"F157": -0.76, "H161": 0.76}, "homo_lumo_gap_eV": {"r²SCAN+rVV10": 9.72, "HSE06-D3(BJ)": 10.73}}]}, "structures": {"about": "Positions in Å of the reacting groups and the atoms that hold them, with the vacuum along +z. The slab is periodic in its plane, so two bonded atoms may be printed a cell apart. The minima and saddles are r²SCAN+rVV10's.", "the path's start": "O114 1.68 6.92 13.13; O128 3.20 4.71 12.55; W154 1.52 7.02 14.92; F155 1.72 6.86 16.78; F156 0.76 5.25 14.98; F157 3.30 7.83 15.03; F158 -0.35 7.27 15.01; F159 1.24 8.89 15.04; O160 3.09 5.45 14.99; H161 3.92 5.94 15.08; H162 3.10 5.03 14.06", "the saddle": "O114 1.67 6.94 13.18; O128 3.18 4.72 12.55; W154 1.43 6.90 14.95; F155 1.78 6.90 16.78; F156 0.46 5.26 15.01; F157 3.95 7.54 15.14; F158 -0.38 7.42 15.05; F159 1.61 8.75 15.10; O160 2.91 5.52 15.02; H161 3.71 6.45 15.14; H162 3.01 5.09 14.13", "the path's end": "O114 1.72 6.78 13.01; O128 3.30 4.72 12.55; W154 1.78 6.71 14.85; F155 1.70 6.82 16.73; F156 0.24 5.61 14.92; F157 5.07 4.13 15.09; F158 0.55 8.22 14.95; F159 3.19 7.96 14.96; O160 2.86 5.29 14.90; H161 4.22 4.58 15.18; H162 3.05 4.82 13.55"}, "notes_on_the_results": {"doubts": ["By the path's end, O128–H162 formed, and O160–H162 parted too. The equation doesn't show that, and the energies include it."]}, "run_times": ["search for the lowest product with the learned potential PET-MAD and D3(BJ), 2 runs (161 to 162 atoms): 460 to 468 s each on 16 vCPUs (AMD EPYC, Intel Xeon).", "first guesses at the step's saddles with the learned potential PET-MAD and D3(BJ), 2 runs (161 to 162 atoms): 379 to 751 s each on 16 vCPUs (AMD EPYC, Intel Xeon).", "relaxations with a learned potential, and not DFT, 3 runs (159 to 162 atoms): 45 to 59 s each on one shared H100.", "checks of the proposed structures with the learned potential PET-MAD and D3(BJ), 3 runs (161 to 162 atoms): 38 to 605 s each on 8 vCPUs (AMD EPYC, Intel Xeon).", "r²SCAN+rVV10 relaxation in VASP, with the learned potential PET-MAD choosing the steps (154 atoms): 700 s on 16 vCPUs (AMD EPYC).", "r²SCAN+rVV10 single point in VASP, after a rough start in RPBE, 18 runs (154 to 162 atoms): 258 to 465 s each on 32 vCPUs (AMD EPYC, Intel Xeon).", "r²SCAN+rVV10 relaxation of a molecule in VASP, with the learned potential PET-MAD choosing the steps, 3 runs (2 to 7 atoms): 86 to 1,359 s each on 8 vCPUs (AMD EPYC, Intel Xeon).", "r²SCAN+rVV10 single point of a molecule in VASP, after a rough start in RPBE, 3 runs (2 to 7 atoms): 80 to 162 s each on 8 vCPUs (AMD EPYC, Intel Xeon).", "r²SCAN+rVV10 relaxation in VASP, with the learned potential PET-MAD choosing the steps, 14 runs (159 to 162 atoms): 469 to 1,304 s each on 32 vCPUs (AMD EPYC, Intel Xeon).", "relaxations with the learned potential PET-MAD and D3(BJ), 2 runs (159 to 160 atoms): 201 to 248 s each on 16 vCPUs (AMD EPYC).", "search for the step's paths with the learned potential PET-MAD and D3(BJ) (162 atoms): 11,025 s on 16 vCPUs (AMD EPYC).", "searches for saddles and their ends with a learned potential, and not DFT, 3 runs (162 atoms): 19 to 611 s each on one shared H100.", "turning groups about their bonds, with no energies: 4 s on 4 vCPUs (AMD EPYC).", "r²SCAN+rVV10 search for saddles and their ends in VASP, with the learned potential PET-MAD choosing the steps (162 atoms): 10,966 s on 32 vCPUs (Intel Xeon).", "rev-vdW-DF2 single point in VASP, after a rough start in RPBE, 6 runs (159 to 162 atoms): 218 to 352 s each on 16 vCPUs (AMD EPYC, Intel Xeon).", "RPBE single point in VASP, after a rough start in RPBE, 6 runs (159 to 162 atoms): 201 to 257 s each on 16 vCPUs (AMD EPYC, Intel Xeon).", "HSE06-D3(BJ) single point in VASP, after a rough start in RPBE, 6 runs (159 to 162 atoms): 513 to 983 s each on 32 vCPUs (AMD EPYC, Intel Xeon).", "rev-vdW-DF2 single point of a molecule in VASP, after a rough start in RPBE, 2 runs (2 to 3 atoms): 31 to 37 s each on 8 vCPUs (AMD EPYC).", "RPBE single point of a molecule in VASP, after a rough start in RPBE, 2 runs (2 to 3 atoms): 17 to 21 s each on 8 vCPUs (AMD EPYC).", "HSE06-D3(BJ) single point of a molecule in VASP, after a rough start in RPBE, 2 runs (2 to 3 atoms): 25 to 33 s each on 8 vCPUs (AMD EPYC).", "r²SCAN+rVV10 force constants by finite differences in VASP, 5 runs (159 to 162 atoms): 4,696 to 11,163 s each on 32 vCPUs (AMD EPYC, Intel Xeon).", "r²SCAN+rVV10 force constants by finite differences in VASP, 2 runs (2 to 3 atoms): 349 to 363 s each on 8 vCPUs (AMD EPYC)."]}